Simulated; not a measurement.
{"formula": "C10H12MnN2O6", "space_group": "C2/c", "property": "magnetic ground state among collinear orders", "method": {"name": "r²SCAN+rVV10", "program": "dft", "known_error": "On insulators without a U in our tests, it told rightly whether a magnet has a net moment or is an antiferromagnet in 124 of 135, missed measured ordered moments by 0.4 μB on average, and gave an order to 9 of 22 that really have none. Its competing phases and elements may have used one too. Put on one zero, their energies agreed within 0.13 meV per atom in nine of ten, but about one magnetic run in fifty ended in another state."}, "notes": ["The moments are spins alone, and a site's is that within a sphere whose radius is about 0.4 of its atom's shortest bond.", "Without a U, the gap in r²SCAN+rVV10 of a compound with moments on an open d shell can be several times too narrow."], "caution": "Some of these results are doubtful; see the notes after them.", "values": {"magnetic_order": "antiferromagnetic", "kind_of_order_is_decided_in_this_method": true, "net_moment_μB_per_formula_unit": 0.0, "site_moments_μB": {"Mn": [4.23, -4.23]}, "list_of_orders": [{"order": "the ground state's order (spins opposed in all of the Mn–Mn pairs at 5.08 Å and all at 7.71 Å)", "energy_meV_per_magnetic_atom": -3.7}, {"order": "spins opposed in all of the Mn–Mn pairs at 5.08 Å and half at 7.71 Å", "energy_meV_per_magnetic_atom": -3.7}, {"order": "spins opposed in all of the Mn–Mn pairs at 5.08 Å and none at 7.71 Å", "energy_meV_per_magnetic_atom": -3.7}, {"order": "spins opposed in half of the Mn–Mn pairs at 5.08 Å and none at 7.71 Å", "energy_meV_per_magnetic_atom": -1.9}, {"order": "parallel spins", "energy_meV_per_magnetic_atom": 0}]}, "structure": {"cell": {"a": 12.661, "b": 9.794, "c": 8.248, "beta": 91.51}, "sites": [["N", "8f", 0.1247, 0.1904, 0.385], ["H", "8f", 0.0753, 0.387, 0.1339], ["H", "8f", 0.0891, 0.51, 0.386], ["H", "8f", 0.112, 0.0964, 0.4342], ["H", "8f", 0.213, 0.4131, 0.133], ["H", "8f", 0.2216, 0.4592, 0.4174], ["H", "8f", 0.2509, 0.1912, 0.2244], ["Mn", "4e", 0, 0.8488, 0.25], ["C", "8f", 0.116, 0.1243, 0.0938], ["C", "8f", 0.1139, 0.3034, 0.4739], ["C", "8f", 0.1439, 0.4251, 0.373], ["C", "8f", 0.1493, 0.3688, 0.201], ["C", "8f", 0.166, 0.215, 0.2243], ["O", "8f", 0.0856, 0.3071, 0.6175], ["O", "8f", 0.0906, 0.0043, 0.1334], ["O", "8f", 0.1108, 0.1712, 0.9523]], "relaxed_in": "r²SCAN+rVV10", "starting_structure": "a measured one from the Crystallography Open Database"}, "ground_state": {"method": "r²SCAN+rVV10", "program": "dft", "energy_above_hull_meV_per_atom": 132}, "notes_on_the_results": {"notes": ["By their coarse meshes of k-points, the list's energies can be several meV off.", "Its volume ends 6% smaller than in the measured structure from which it began. The calculation leaves out thermal and zero-point expansion.", "Spins are opposed in all of the Mn–Mn pairs at 5.08 Å. The spins form alternating (001) layers, 4.1 Å apart.", "This is the lowest state found from nine collinear starts. The list's distances and energies, per Mn, are from rougher runs with fewer k-points, on the structure relaxed from parallel spins. With the full k-points, and relaxed only where that promised a gain, this state lies 3.7 meV per Mn below parallel spins. Relaxing this order promised next to no gain, so its structure is the one to which the parallel start relaxed. The list leaves out further states, from −1.9 up."]}}